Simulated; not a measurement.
{"formula": "CeCm3(PO4)4", "space_group": "Cm", "property": "orbital make-up of the electronic states", "method": {"name": "r²SCAN+U (U = 1 eV on Ce), with Löwdin's projections of the states", "program": "dft", "known_error": "We haven't tested it with a U on an f shell, and without a U another choice of orbitals often changes a share by 10 to 60% of itself, and typically moves a centre by 0.1 eV, or by 0.3 for an early metal's d and 0.7 for a metal's p."}, "notes": ["The DFT code projects the states on free atoms' orbitals, made orthogonal by Löwdin's method, and our own script averages over energy, so counts and shares are approximate.", "A shell's centre is the mean energy of the middle 80% of its filled states, over all its element's atoms, and its marks are the means around their 10% and 90% points. Its count includes its share of the bonds, so a formally empty shell has one too.", "What a shell has below the lowest energy that is counted, as in the 2s bands of N, O and F, is left out, so its count can be short.", "Energies are from the valence-band top, and states are counted down to −12 eV. A shell may have gaps between its marks, so its centre is a mean and needn't be a level. Weight in a distant band can pull a mark far out, and the centre too.", "The U lowers the filled states of the shell that it acts on and raises the empty ones, so these figures depend on its size.", "In reality the 5f states of Cm are much changed by spin–orbit coupling and by correlation, which are left out, so their figures are only a rough guide.", "The shares of the highest filled and the lowest empty state are means over any states that are degenerate with them. Those within 0.3 eV can differ, since a flatter band nearby can outweigh that state.", "The rest of the states lies in shells that aren't named, such as most elements' outer s, or in no orbital, as between the atoms. Most metals' empty p shells aren't projected on, so their neighbours' counts and shares take in part of that weight.", "The d shells of Ce and Cm are wide enough to take in part of the neighbours' states, so their weight in the filled states can be too high.", "These states are calculated without spin–orbit coupling, which would split Ce 4f.", "The remaining notes are on the crystal's structure and ground state.", "Nearly all the compounds of Cm from which the hull is built are copies of like elements' compounds, so a missing competing phase is likelier than usual.", "In our tests on UO₂, CeO₂ and CeF₃, the gap in r²SCAN+U was about 1 to 3 eV too narrow (against the measured gaps in Chen and Kaltsoyannis, J. Phys. Chem. C 126, 11426, 2022; Lukens et al., Chemical Science, 2023; and Itoh et al., Journal of Luminescence, 2009).", "r²SCAN+U can choose the wrong magnetic order, or give one to a crystal that really has none."], "caution": "The crystal's structure or ground state is in some doubt; see the notes after the results.", "structure": {"cell": {"a": 9.445, "b": 7.1, "c": 9.444, "beta": 97.49}, "sites": [["Ce", "2a", -0.0004, 0, 0.0002], ["Cm", "2a", 0.1243, 0, 0.6246], ["Cm", "2a", 0.4995, 0, 0.5005], ["Cm", "2a", 0.6248, 0, 0.1261], ["P", "2a", 0.2513, 0, 0.2517], ["P", "2a", 0.3755, 0, 0.8739], ["P", "2a", 0.7478, 0, 0.749], ["P", "2a", 0.8736, 0, 0.3768], ["O", "2a", 0.2135, 0, 0.8825], ["O", "2a", 0.2416, 0, 0.4137], ["O", "2a", 0.3843, 0, 0.7119], ["O", "2a", 0.4134, 0, 0.2423], ["O", "2a", 0.7115, 0, 0.3857], ["O", "2a", 0.7378, 0, 0.9109], ["O", "2a", 0.8823, 0, 0.2147], ["O", "2a", 0.9095, 0, 0.7387], ["O", "4b", 0.1714, 0.3284, 0.6728], ["O", "4b", 0.1756, 0.172, 0.1759], ["O", "4b", 0.4506, 0.3288, 0.4527], ["O", "4b", 0.4518, 0.1704, 0.9513]], "relaxed_in": "r²SCAN+U (U = 1 eV on Ce)", "starting_structure": "a guess, made by putting other elements into another crystal's structure, with its cell estimated from like compounds, by learned potentials and a fit to DFT's volumes"}, "values": {"filled_shells": {"Ce 5d": {"electrons_per_atom": 1.1, "centre_eV": -6.08, "lower_mark_eV": -8.9, "upper_mark_eV": -3.9}, "Ce 4f": {"electrons_per_atom": 1.2, "centre_eV": -0.29, "lower_mark_eV": -4.1, "upper_mark_eV": 0.0}, "Cm 6d": {"electrons_per_atom": 1.1, "centre_eV": -6.09, "lower_mark_eV": -8.9, "upper_mark_eV": -3.7}, "Cm 5f": {"electrons_per_atom": 7.1, "centre_eV": -2.79, "lower_mark_eV": -4.1, "upper_mark_eV": -2.4}, "P 3p": {"electrons_per_atom": 1.0, "centre_eV": -7.77, "lower_mark_eV": -8.3, "upper_mark_eV": -5.9}, "O 2p": {"electrons_per_atom": 4.9, "centre_eV": -5.36, "lower_mark_eV": -8.5, "upper_mark_eV": -3.2}}, "shares_within_0.3_eV_of_the_valence_band_top_percent": {"Ce 4f": 98, "O 2p": 2}, "shares_within_0.3_eV_of_the_conduction_band_bottom_percent": {"Ce 4f": 91, "Cm 5f": 5, "Ce 5d": 1, "O 2p": 1, "the rest": 1}, "shares_of_the_highest_filled_state_percent": {"Ce 4f": 98, "O 2p": 2}, "shares_of_the_lowest_empty_state_percent": {"Ce 4f": 84, "Cm 5f": 12, "Ce 5d": 1, "Cm 6d": 1, "the rest": 1}, "other_spins_edge_below_the_valence_band_top_eV": 2.32, "other_spins_edge_above_the_conduction_band_bottom_eV": 0.51, "top_and_bottom_have_opposite_spins": false}, "ground_state": {"method": "r²SCAN+U", "program": "dft", "energy_above_hull_meV_per_atom": 17, "magnetic_order": "ferrimagnetic", "kind_of_order_is_decided_in_this_method": false}, "notes_on_the_results": {"notes": ["The remaining notes are on the crystal's structure and ground state.", "The magnetic order is undecided, since the lowest states are too close to rank with confidence.", "The electrons with a U may settle in several states, and this is the lowest that a search found in this cell."]}, "run_times": {"this_property": ["r²SCAN+U single point with density of states (24 atoms, 75 k-points, 600-point k-mesh for the density of states, spin-polarised): 7.7 min on 16 vCPUs (AMD EPYC)."]}}